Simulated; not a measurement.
{"formula": "Ba4Zn3Si", "space_group": "Pmm2", "property": "relaxed structure and formation energy", "method": {"name": "r²SCAN", "program": "dft", "known_error": "On alloys and other crystals with few anions or none in our tests, it missed measured formation enthalpies by 0.05 eV per atom and volumes by 1.5% on average. Its competing phases and elements may have used any of our builds. Put on one zero, their energies agreed within 0.13 meV per atom in nine of ten, but about one magnetic run in fifty ended in another state."}, "notes": ["A learned potential took the relaxation's first steps, and DFT finished it. No distortion of lower symmetry was looked for, except any that an order of spins or orbitals brings, so the crystal may be unstable against one.", "The hull is built from a list of measured and predicted phases of these elements, in the same method. Most of those were relaxed by a learned potential and then loosely by DFT, which in a few left the potential's cell as it was.", "The states at the Fermi level are averaged over about 0.1 eV.", "A label such as Ba1 counts that element's sites, in the structure's order.", "The formation energy is relative to bcc Ba, hcp Zn and diamond Si.", "Our list of phases has no other structure of this formula, so none was compared.", "r²SCAN can give a metal moments that are too large, or that the real one lacks, and can choose the wrong order."], "caution": "Some of these results are doubtful; see the notes after them.", "values": {"formation_energy_eV_per_atom": -0.251, "energy_above_hull_meV_per_atom": 52, "cohesive_energy_eV_per_atom": 2.4, "band_gap_eV": 0.0, "states_at_fermi_level_per_eV_per_atom": 0.69, "unenhanced_sommerfeld_coefficient_mJ_per_K2_per_mol_of_atoms": 1.62, "density_g_per_cm3": 4.75, "volume_Å3_per_atom": 33.8, "magnetic_order": "ferromagnetic", "kind_of_order_is_decided_in_this_method": false, "net_moment_μB_per_formula_unit": 0.86, "dimensions_of_bonding": 3, "is_polar": true, "nearest_neighbours_Å": {"Zn–Zn": 2.47, "Zn–Si": 2.48, "Ba–Si": 3.38, "Ba–Zn": 3.38}, "neighbours": {"Ba1": "3 Zn (2 at 3.38 and 1 at 3.48 Å), 4 Si at 3.66 Å and 6 Ba (2 at 3.99 and 4 at 4.17 Å)", "Ba2": "7 Zn (2 at 3.43, 1 at 3.48 and 4 at 3.69 Å) and 6 Ba (2 at 4.06 and 4 at 4.18 Å)", "Ba3": "2 Si at 3.44 Å, 5 Zn (1 at 3.49 and 4 at 3.69 Å) and 6 Ba (2 at 3.99 and 4 at 4.18 Å)", "Ba4": "1 Si at 3.38 Å, 6 Zn (2 at 3.43 and 4 at 3.69 Å) and 6 Ba (2 at 4.06 and 4 at 4.17 Å)", "Zn1 and Zn3": "2 Zn at 2.47 Å (133° apart) and 7 Ba at 3.43 to 3.69 Å", "Zn2": "2 Si at 2.48 Å (132° apart) and 7 Ba (2 at 3.38, 1 at 3.48 and 4 at 3.69 Å)", "Si": "2 Zn at 2.48 Å (132° apart) and 7 Ba (1 at 3.38, 2 at 3.44 and 4 at 3.66 Å)"}, "lowest_mixture_of_other_formulas": [{"formula": "Ba2Zn3", "space_group": "Immm", "share_of_atoms": 0.625, "formation_energy_eV_per_atom": -0.215, "structure_is_from": "Alexandria"}, {"formula": "Ba2Si", "space_group": "Pnma", "share_of_atoms": 0.375, "formation_energy_eV_per_atom": -0.448, "structure_is_from": "the Materials Project"}], "energy_above_that_mixture_meV_per_atom": 52}, "structure": {"cell": {"a": 4.535, "b": 5.306, "c": 11.237}, "sites": [["Ba", "1a", 0, 0, 0], ["Ba", "1b", 0, 0.5, 0.5033], ["Ba", "1c", 0.5, 0, 0.7075], ["Ba", "1d", 0.5, 0.5, 0.2039], ["Zn", "1a", 0, 0, 0.3096], ["Zn", "1b", 0, 0.5, 0.8129], ["Zn", "1c", 0.5, 0, 0.3969], ["Si", "1d", 0.5, 0.5, 0.9028]], "relaxed_in": "r²SCAN", "before_relaxation": {"source": "a calculated one from the Alexandria database", "space_group": "Pmm2", "cell": {"a": 4.554, "b": 4.927, "c": 12.619}, "sites": [["Ba", "1a", 0, 0, 0], ["Ba", "1b", 0, 0.5, 0.4971], ["Ba", "1c", 0.5, 0, 0.7253], ["Ba", "1d", 0.5, 0.5, 0.1998], ["Zn", "1a", 0, 0, 0.2975], ["Zn", "1b", 0, 0.5, 0.8142], ["Zn", "1c", 0.5, 0, 0.4023], ["Si", "1d", 0.5, 0.5, 0.9198]]}}, "notes_on_the_results": {"notes": ["The magnetic order is undecided, since no order with opposed spins was tried."]}, "run_times": {"relaxation_and_ground_state": ["The learned potential PET-MAD, first guess at the structure, which DFT may not use (8 atoms): 14 s on 4 vCPUs (AMD EPYC).", "r²SCAN single point, 5 runs (8 atoms): from 19 s (120 k-points, light settings) to 46 s (32 k-points, spin-polarised) on 4 vCPUs (AMD EPYC), summing to 3.0 min.", "r²SCAN single point (8 atoms, 336 k-points, spin-polarised): 33 s on 16 vCPUs (AMD EPYC).", "r²SCAN relaxation, 2 runs (8 atoms, spin-polarised): 33 s (144 k-points, 5 steps) and 81 s (128 k-points, 10 steps) on 16 vCPUs (AMD EPYC).", "r²SCAN single point with band energies (8 atoms, 336 k-points, bands at 177 k-points, spin-polarised): 49 s on 16 vCPUs (AMD EPYC).", "Together these used 65 vCPU-minutes."]}}